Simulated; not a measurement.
{"formula": "GdCu5", "space_group": "F-43m", "property": "Mössbauer parameters", "of": {"nucleus": "155Gd"}, "method": {"name": "r²SCAN", "program": "dft", "known_error": "In our tests its isomer shifts missed 17 measured ones by 0.02 mm/s on average, of a range of 0.7."}, "notes": ["The parameters are for atoms at rest. Velocities are for the γ ray of 86.5 keV. The coupling is eQVzz, for the ground level's tabulated quadrupole moment Q of +1270 mb (Stone, IAEA, INDC(NDS)-0833, 2021).", "The isomer shift is against a source in SmPd₃, from the density at the nucleus by a straight line that is fitted to the measured shifts of 17 sites. Thirteen of those sites are in closely related silicides, and none is in an oxide. In our tests on three metals, Vzz was 0.4 to 1.6 times the measured one.", "Spin–orbit coupling is left out, which can move the gradients at and beside Gd. In our tests it moved some heavy elements' by next to nothing, and Bi's in Bi₂Se₃ by over half.", "The gradients are those of the magnetic state, whose order, uneven filling of the orbitals or slight distortion can give a site a gradient or an asymmetry that the structure's symmetry forbids.", "The remaining notes are on the crystal's structure and ground state.", "r²SCAN can choose the wrong magnetic order in a metal."], "caution": "The crystal's structure or ground state is in some doubt; see the notes after the results.", "values": {"sites": {"Gd": {"isomer_shift_mm_per_s": 0.21, "quadrupole_coupling_mm_per_s": -0.07, "Vzz_1e21_V_per_m2": -0.16, "asymmetry": 0, "Vzz_axis": "along ⟨111⟩ (towards a neighbouring Cu)"}}}, "structure": {"cell": {"a": 7.003}, "sites": [["Gd", "4a", 0, 0, 0], ["Cu", "4c", 0.25, 0.25, 0.25], ["Cu", "16e", 0.6234, 0.6234, 0.6234]], "relaxed_in": "r²SCAN", "starting_structure": "a calculated one from the Open Quantum Materials Database"}, "ground_state": {"method": "r²SCAN", "program": "dft", "energy_above_hull_meV_per_atom": 26, "magnetic_order": "antiferromagnetic"}, "notes_on_the_results": {"notes": ["No hyperfine field is given, since in our tests at Eu and Gd its contact part was 3 to 8 times the whole measured field.", "The structure's symmetry would allow no gradient at Gd, but the magnetic order, or a distortion too slight to be shown, breaks that symmetry.", "The remaining notes are on the crystal's structure and ground state.", "The crystal lies 26 meV per atom above another structure of this formula, a measured one (COD 1524183) in space group P6/mmm."]}, "run_times": {"this_property": ["r²SCAN single point with electric field gradients, 2 runs (12 atoms, spin-polarised): 46 s (500 k-points) and 2.4 min (1,323 k-points) on 16 vCPUs (AMD EPYC)."]}}